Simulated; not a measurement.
{"formula": "CsEr5S8", "space_group": "C2/m", "property": "band gap", "method": {"name": "HSE06, without phonons or spin–orbit coupling", "program": "our DFT code", "known_error": "In our tests on six semiconductors with 4f electrons in the core, HSE06's gap was narrower than the measured one, mostly an edge of absorption, by 0.35 eV on average and by up to 0.6."}, "notes": ["Real 4f levels can lie within the gap, and absorb light below it.", "Coordinates of k are in the reciprocal axes of the conventional cell.", "The remaining notes are on the crystal's structure and ground state.", "Er is calculated as trivalent, with its 4f electrons held in the core, so their moment and levels are left out. Its PAW file is pslibrary's, regenerated with an added f projector that was set by agreement with VASP."], "values": {"band_gap_eV": 3.01, "gap_type": "indirect", "valence_top_at": "Γ", "conduction_bottom_at": "zone-boundary point k = (1, 0, 0)", "least_direct_gap_eV": 3.16, "least_direct_gap_at": "zone-boundary point k = (1, 0, 0)"}, "structure": {"cell": {"a": 20.03, "b": 3.928, "c": 9.529, "beta": 103.7}, "sites": [["Cs", "2a", 0, 0, 0], ["Er", "2d", 0, 0.5, 0.5], ["Er", "4i", 0.1566, 0, 0.4507], ["Er", "4i", 0.2017, 0, 0.8413], ["S", "4i", 0.078, 0, 0.6473], ["S", "4i", 0.2716, 0, 0.3535], ["S", "4i", 0.33, 0, 0.0032], ["S", "4i", 0.4171, 0, 0.6872]], "relaxed_in": "r²SCAN+rVV10", "starting_structure": "a calculated one from the Alexandria database"}, "ground_state": {"method": "r²SCAN+rVV10", "program": "our DFT code", "energy_above_hull_meV_per_atom": 14, "band_gap_eV": 2.47, "magnetic_order_without_4f_moments": "none"}, "run_times": {"this_property": ["Our DFT code, HSE06 single point with band energies (14 atoms, 36 k-points, bands at 4 k-points): 4.2 min on 16 vCPUs (Intel Xeon)."]}}